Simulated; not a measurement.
{"formula": "CsRbAu2", "space_group": "Amm2", "property": "refractive index and optical absorption", "method": {"name": "r²SCAN with spin–orbit coupling, by independent particles, with the shift that would give HSE06's gap without the coupling, and without excitons, local fields or phonons", "program": "dft", "known_error": "In our tests it missed 15 measured gaps of compounds of Tl, Pb or Bi by 0.4 eV on average, mostly too low, and eight refractive indices were 4% too high."}, "notes": ["Each transition is smeared by 0.1 eV, which limits how well an onset is placed.", "The remaining notes are on the crystal's structure and ground state.", "In an intermetallic compound, boride, carbide or silicide of a transition metal, the gap in r²SCAN can be too wide as well as too narrow."], "caution": "Some of these results are doubtful; see the notes after them.", "values": {"refractive_index_at_long_wavelengths": 3.13, "electronic_permittivity": 9.78, "refractive_index_at_589_nm": 2.73, "refractive_index_at_589_nm_by_polarisation": {"along a": 3.2, "along b": 2.63, "along c": 2.53}, "birefringence_at_long_wavelengths": 1.159, "birefringence_at_589_nm": 0.665, "abbe_number": null, "onset_of_direct_absorption_at_1_per_μm_eV": 0.44, "onset_above_band_gap_eV": 0.19, "onset_of_direct_absorption_at_10_per_μm_eV": 1.23, "direct_absorption_at_589_nm_per_μm": 28, "efficiency_of_an_ideal_solar_cell_0.5_μm_thick_by_direct_absorption_percent": 2.6}, "structure": {"cell": {"a": 4.937, "b": 4.934, "c": 12.546}, "sites": [["Cs", "2a", 0, 0, 0], ["Rb", "2b", 0.5, 0, 0.2812], ["Au", "2a", 0, 0, 0.7072], ["Au", "2b", 0.5, 0, 0.5826]], "relaxed_in": "r²SCAN", "starting_structure": "a calculated one from the Alexandria database"}, "ground_state": {"method": "r²SCAN", "program": "dft", "energy_above_hull_meV_per_atom": 6, "magnetic_order": "none"}, "notes_on_the_results": {"notes": ["Every transition is moved down by 0.04 eV, which without the coupling would make the least direct gap 0.32 eV, as in HSE06. The coupling narrows r²SCAN's least direct gap by 0.01 eV, to 0.36 eV, which the shift makes 0.31 eV. It narrows r²SCAN's band gap by 0.05 eV, and the same change turns the 0.30 eV in HSE06 into 0.24 eV.", "Some polarisation reaches 1 per μm at 0.35 eV, and at 0.83 eV all of them do, a spread of 0.49 eV. By axis, it is first reached at 0.81 eV along a, 0.83 eV along b and 0.35 eV along c.", "Up to 7 eV, the mean ε₂, smoothed by 0.1 eV, has peaks of 7.2 at 2.0 eV and 7.7 at 2.7 eV.", "Light of 589 nm lies above the direct gap, so the index there is the real part of a complex one, which we haven't tested and which can change fast with the wavelength. The mean index doesn't rise from 656 nm to 486, where it is 3.10 and 2.75, so it has no Abbe number.", "Sunlight (AM1.5G) offers 69.0 mA/cm² above the band gap of 0.24 eV, of which a film 500 nm thick on a mirror, with no reflection at its front, absorbs 65.5 by direct transitions. With only the radiative loss of a perfect absorber with that gap, a film's efficiency would be 2.6%.", "Without the coupling, by the same functional and shift, absorption would reach 1 per μm at 0.40 eV, which is 0.10 eV above its band gap of 0.30 eV; the spread between polarisations would be 0.55 eV; at 589 nm the absorption would be 27 per μm and the index 2.83; a film's efficiency would be 4.6%.", "The coupling could be strong enough here to have inverted the bands, which this crystal's symmetry wouldn't show. If it has, this isn't an ordinary insulator's spectrum.", "The onsets share the error of HSE06's gap. In our tests on 27 semiconductors to which it gave under 1 eV, HSE06 missed the measured gap by 0.2 eV on average."]}, "run_times": {"this_property": ["r²SCAN single point, 2 runs (4 atoms): 5 s (75 k-points) and 8 s (270 k-points) on 4 vCPUs (AMD EPYC).", "HSE06 single point with band energies (4 atoms, 162 k-points, bands at 3 k-points): 24 s on 16 vCPUs (AMD EPYC).", "r²SCAN+SOC single point with band energies (4 atoms, 120 k-points, with a search for the band edges over many further k-points): 6 s on 16 vCPUs (Intel Xeon).", "r²SCAN+SOC ground state and band symmetries (4 atoms, 6×6×6 k-mesh): 19 s on 16 vCPUs (AMD EPYC).", "r²SCAN+SOC single point with independent-particle optics (4 atoms, 288 k-points, 7,776-point k-mesh for the optics, 110 bands): 6.0 min on 16 vCPUs (AMD EPYC).", "r²SCAN single point with independent-particle optics (4 atoms, 288 k-points, 7,776-point k-mesh for the optics, 55 bands): 68 s on 16 vCPUs (AMD EPYC).", "r²SCAN single point with independent-particle optics (4 atoms, 200 k-points, 100-point k-mesh for the optics, 55 bands, k·p interpolation between the k-points): 23 s on 4 vCPUs (AMD EPYC).", "Together these used 2.2 vCPU-hours."]}}